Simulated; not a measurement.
{"formula": "MgMnSe2", "space_group": "R3m", "property": "magnetocrystalline anisotropy and orbital moments", "method": {"name": "r²SCAN with spin–orbit coupling, in the projected form, by second variation", "program": "dft", "known_error": "On insulators with first-row d³ or high-spin d⁵ ions in our tests, it missed the measured anisotropy by up to 0.35 meV per magnetic atom. On eight of those in the DFT code, second variation missed by up to 0.13 meV, which was half of that crystal's measured value, and gave the wrong sign for one with a tiny anisotropy. r²SCAN has no unique form for spins that can tilt. On 60 random magnets with small cells, in the DFT code but with older PAW data and coarser k-meshes, the spin–orbit part in its multicollinear form, which we trust less, differed from the projected form's by a median of 21%, and had the other sign for 6. In the projected form, second variation came within 10% of self-consistent runs for 56 of the 58 of those that had both."}, "notes": ["These values belong to the calculated collinear order, which may well not be the real one, and another order would have others.", "The anisotropy is for 0 K, and includes the dipolar energy. We haven't tested the orbital moments against measurements.", "The remaining notes are on the crystal's structure and ground state.", "Without a U, the gap in r²SCAN+rVV10 of a compound with moments on an open d shell can be several times too narrow.", "r²SCAN+rVV10 can choose the wrong magnetic order, or give one to a crystal that really has none."], "caution": "The crystal's structure or ground state is in some doubt; see the notes after the results.", "values": {"anisotropy_constant_MJ_per_m3": 0.047, "anisotropy_energy_meV_per_magnetic_atom": 0.029, "easy_axis": "b", "hard_axis": "[1 0.50 −0.07]", "direction_is_clear_of_the_known_error": false, "orbital_moments_μB": {"spins along b": {"Mn": 0.013}, "spins along [1 0.50 0.46]": {"Mn": 0.012}}}, "structure": {"cell": {"a": 4.156, "c": 20.371}, "sites": [["Mg", "3a", 0, 0, 0], ["Mn", "3a", 0, 0, 0.5], ["Se", "3a", 0, 0, 0.1263], ["Se", "3a", 0, 0, 0.6242]], "relaxed_in": "r²SCAN+rVV10", "starting_structure": "a calculated one from the Alexandria database"}, "ground_state": {"method": "r²SCAN+rVV10", "program": "dft", "energy_above_hull_meV_per_atom": 33, "magnetic_order": "antiferromagnetic"}, "notes_on_the_results": {"notes": ["In the calculated order, spins are opposed in 2/3 of the Mn–Mn pairs at 4.16 Å. The real crystal's pattern can be another.", "Spin–orbit coupling is added to the collinear state by second variation. In r²SCAN the spin moments within atomic spheres are Mn ±4.28 μB. Without spin–orbit coupling, and on a rough k-mesh, the gap is about 2.5 eV.", "The easiest direction comes out as b. Spins along [1 0.50 0.46] cost 0.0295 meV per magnetic atom more, and along [1 0.50 −0.07], the hardest, 0.1070. The barrier between the first two is K = 0.047 MJ/m³. K is less than semilocal functionals usually miss by in an insulator, so which direction is easier isn't settled. The order has less symmetry than the crystal, and this is for the domain whose spins are reversed by the shortest step along [110] and kept by that along b.", "In meV per magnetic atom, the energy along [1 0.50 0.46] less that along b is made of +0.0049 from spin–orbit coupling in second variation and +0.0246 from the dipolar fields between the atoms (without a sample's shape). Half the change in each element's spin–orbit energy is Mg −0.0006, Mn +0.0067, Se −0.0010. That splits what two elements cause together equally between them, and would add up to the first part if second order were exact.", "Orbital moments are means over a site's atoms, projected on orthogonalised (Löwdin) atomic orbitals, in second variation, and positive where parallel to the atom's spin.", "The dipolar part is summed over the spin density of the run without spin–orbit coupling. It leaves out each atom's field on itself, taking an atom to be all the points that lie nearest to it. With touching spheres as the atoms, it would be +0.0238 meV per magnetic atom, in place of +0.0246.", "In its projected form, r²SCAN sees the spin density only along the direction that is being tested, so a tilt of the spins away from that direction has no exchange field.", "The finest k-mesh has 512 points, with a smearing of 0.05 eV. The directions are compared by their free energies at that smearing. The PAW data and the cutoff, of 528 eV, are the defaults of the DFT code.", "The remaining notes are on the crystal's structure and ground state.", "A non-collinear magnetic order, of which none was calculated, is likely to be lower.", "In its magnetic order, a distortion strains the crystal by up to 0.4%, which is averaged out in the structure that is given."]}, "run_times": {"this_property": ["r²SCAN single point (8 atoms, 64 k-points, spin-polarised): 44 s on 4 vCPUs (Intel Xeon).", "NumPy and SciPy, dipolar sum over the spin density: 11 s on 4 vCPUs (Intel Xeon).", "r²SCAN single point with force-theorem magnetic anisotropy, continued from the converged state, 2 runs (8 atoms, 64 k-points, spin-polarised): 2.1 min and 7.0 min (512-point k-mesh for the non-self-consistent bands) on 4 vCPUs (Intel Xeon).", "Together these used 40 vCPU-minutes."]}}